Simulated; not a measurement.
{"formula": "WMoSi4", "space_group": "C2/m", "property": "plasma frequency and Fermi velocity", "method": {"name": "r²SCAN", "program": "The DFT code and BoltzTraP2 26.3.1", "known_error": "In our tests on 28 metals, its plasma frequencies missed the measured ones by 13% in the median and were mostly too high, most of all in the magnets Fe and FeSn, at 1.7 and 2.6 times the measured."}, "notes": ["BoltzTraP2 interpolated the bands from 746 irreducible k-points. The sums over the Fermi surface are at 300 K, without spin–orbit coupling. The plasma frequency is Drude's, unscreened. All electrons are taken to have one mean free path λ, which isn't calculated. Correlations that make electrons heavier are left out."], "values": {"plasma_frequency_eV": 2.56, "rms_fermi_velocity_1e5_m_per_s": 7.12, "resistivity_times_mean_free_path_1e-16_ohm_m2": 53.9, "lowest_plasma_frequency_eV": 2.41, "highest_plasma_frequency_eV": 2.84, "resistivity_times_mean_free_path_along_best_axis_1e-16_ohm_m2": 46.6, "resistivity_times_mean_free_path_along_worst_axis_1e-16_ohm_m2": 58.7}, "structure": {"cell": {"a": 8.445, "b": 3.206, "c": 6.413, "beta": 112.31}, "sites": [["W", "2a", 0, 0, 0], ["Mo", "2c", 0, 0, 0.5], ["Si", "4i", 0.3349, 0, 0.1678], ["Si", "4i", 0.3351, 0, 0.6672]], "relaxed_in": "r²SCAN", "starting_structure": "a calculated one from the Alexandria database"}, "ground_state": {"method": "r²SCAN", "program": "dft", "energy_above_hull_meV_per_atom": 1, "magnetic_order": "none"}, "notes_on_the_results": {"notes": ["The plasma frequency is 2.84 eV normal to the bc plane, 2.42 along b and 2.41 along c, with a root mean square of 2.56. On their own k-mesh, these sums have 0.066 states per eV and atom at the Fermi level.", "The resistivity times λ is 46.6 × 10⁻¹⁶ Ω m² normal to the bc plane, 58.2 along b and 58.7 along c, with a harmonic mean of 53.9."]}, "run_times": {"this_property": ["r²SCAN single point with band energies (6 atoms, 576 k-points, bands at 262 k-points): 16 s on 4 vCPUs (AMD EPYC).", "r²SCAN single point with band energies, 2 runs (6 atoms, 576 k-points): 8 s (bands at 746 k-points) and 8 s (bands at 320 k-points) on 16 vCPUs (AMD EPYC).", "BoltzTraP2, band interpolation and Boltzmann transport, 2 runs (6 atoms, 3 bands): 6 s (262 irreducible k-points) and 7 s (746 irreducible k-points) on 4 vCPUs (AMD EPYC).", "Together these used 6.2 vCPU-minutes."]}}